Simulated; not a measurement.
{"material": "amorphous Nb₃₅Ta₂₄Ti₁₆Te₂₅ oxide", "family": "optical oxide films and glasses", "design": {"base": "Nb", "second": "Te", "second_percent": 25, "third": "Ti", "third_percent": 16, "fourth": "Ta", "fourth_percent": 24}, "nominal_atomic_percent": {"Nb": 10.62, "O": 69.65, "Ta": 7.28, "Te": 7.59, "Ti": 4.86}, "method": "One cell of this glass, which learned potentials quenched from the melt and DFT then relaxed. One cell's values scatter about the glass's. Springs kept the hot anions from pairing. So fast a quench leaves more disorder than a real glass has, and the composition may really crystallise or unmix. VASP then calculated the cells in r²SCAN+rVV10 at one k-point, without spin. A cell counts as relaxed if no force is over 0.15 eV/Å. A learned potential proposes how the ions follow a strain or a field, and directions in which it slides are pinned. That can leave one cell's modulus a fifth too high. The moduli are Voigt's averages, an upper bound. Neighbours are counted within 1.32 times the cation's usual distance to its three nearest anions, and their means are over the cations. The mean bond length averages each kind of bond's median. The formation energy is from the elements' crystals and molecules, whose runs had their own cutoff and k-meshes, with no correction. The electrons' responses are plain r²SCAN's. The spectrum is of independent electrons on a finer mesh, with the empty bands raised by HSE06's shift. Tauc's line is fitted where α is 30,000 to 200,000 per cm, and no gap is given where it ends well below the cells' lowest transitions. The index is at 633 nm, from ε∞ in a finite field, with that spectrum's dispersion.", "check_against_measurements": {"summary": "Against measurements on dense films and bulk glasses of oxides and oxynitrides, this method's mean error, and its root-mean-square error in a change, were: density 1% low and 5% (45 cases); Young's modulus 18% low and 21% (29 cases); index 1% high and 3% (34 cases); dielectric constant κ 3% low and 37% (76 cases); Tauc gap 13% low and 23% (31 cases, and 1 with no value). Over amorphous materials of all sorts, they were 1% high and 2% for 50 bond lengths, and 1% high and 13% for 53 coordination numbers. No formation energy or thermal conductivity was compared.", "properties": {"density": {"bar": "met", "least_change_taken_as_resolved": "12%"}, "Young's modulus": {"bar": "missed, with an error in a change of 21% (23% among films), against a bar of 11% and 64% for predicting no change", "least_change_taken_as_resolved": "26%"}, "refractive index": {"bar": "missed, with an error in a change of 4.1% among films, against a bar of 3.5% and 19% for predicting no change", "least_change_taken_as_resolved": "7%"}, "dielectric constant κ": {"bar": "missed, with an error in a change of 37% (45% among films), against a bar of 15% and 90% for predicting no change", "least_change_taken_as_resolved": "57%"}, "Tauc gap": {"bar": "missed, with an error in a change of 23%, against a bar of 9% and 39% for predicting no change", "least_change_taken_as_resolved": "26%"}, "mean bond length": {"bar": "missed, with an error in a change of 2.7% among films, against a bar of 2% and 22% for predicting no change", "least_change_taken_as_resolved": "4%"}, "mean coordination number": {"bar": "missed, with an error in a change of 13% (15% among films), against a bar of 10% and 69% for predicting no change", "least_change_taken_as_resolved": "17%"}}}, "atoms_in_the_cell": {"Nb": 11, "O": 71, "Ta": 7, "Te": 8, "Ti": 5}, "density_g_per_cm3": 5.195, "youngs_modulus_gpa": 62.868, "mean_coordination": 4.935, "mean_bond_length_angstrom": 1.941, "formation_energy_ev_per_atom": -2.542, "static_dielectric_constant": 18.982, "refractive_index": 2.135, "tauc_gap_ev": 4.215, "bulk_modulus_gpa": 38.721, "shear_modulus_gpa": 25.569, "electronic_dielectric_constant": 4.325, "hse06_gap_between_levels_at_gamma_ev": 4.234, "failures": [], "structure_from_the_learned_potential": {"cubic_cell_side_angstrom": 11.45, "positions_angstrom": {"Nb": [[2.589, 8.045, 9.938], [10.564, 1.427, 0.922], [10.675, 6.426, 10.216], [9.096, 9.537, 11.358], [10.875, 0.714, 4.337], [9.295, 5.1, 4.721], [6.767, 5.35, 10.396], [4.896, 9.414, 5.805], [6.2, 11.264, 0.855], [7.314, 9.029, 3.14], [6.36, 5.397, 2.303]], "O": [[9.262, 2.184, 11.318], [6.0, 10.799, 6.345], [8.819, 0.263, 4.9], [6.506, 5.885, 8.382], [3.799, 9.732, 9.816], [5.492, 0.517, 10.697], [0.747, 1.066, 11.182], [7.619, 3.601, 9.618], [10.062, 2.498, 8.757], [2.242, 2.313, 6.618], [4.063, 11.383, 1.868], [0.33, 2.852, 1.444], [0.999, 1.165, 3.658], [7.939, 11.235, 0.284], [1.419, 9.538, 10.848], [10.255, 10.125, 9.535], [4.837, 2.348, 8.074], [6.007, 1.512, 1.874], [2.454, 6.09, 6.8], [9.598, 6.823, 5.399], [3.857, 2.114, 3.922], [8.151, 10.924, 7.628], [4.725, 5.961, 1.646], [2.671, 3.984, 2.352], [8.173, 2.1, 7.069], [0.129, 4.065, 7.031], [8.517, 6.092, 9.851], [4.174, 10.803, 4.358], [5.115, 8.133, 7.238], [5.505, 4.023, 3.244], [8.605, 9.043, 4.418], [10.17, 7.927, 11.337], [6.024, 6.878, 11.035], [6.554, 10.74, 2.946], [4.045, 6.022, 4.402], [3.131, 8.532, 5.304], [11.159, 10.332, 4.461], [3.413, 10.665, 7.092], [7.212, 4.752, 0.781], [10.764, 4.944, 11.089], [10.669, 5.297, 3.358], [0.639, 7.691, 5.394], [10.32, 9.297, 6.846], [3.871, 6.803, 9.159], [4.151, 8.596, 2.574], [5.124, 4.229, 10.182], [5.972, 8.599, 4.626], [6.287, 1.461, 4.877], [3.362, 7.789, 0.164], [8.885, 4.725, 6.712], [10.937, 1.356, 6.203], [7.76, 5.287, 3.782], [2.733, 4.113, 8.508], [10.403, 6.426, 8.303], [9.779, 3.226, 4.886], [1.129, 6.91, 10.157], [8.488, 9.078, 1.641], [10.741, 8.082, 3.073], [1.736, 6.748, 3.133], [8.179, 7.91, 7.545], [1.936, 4.628, 4.883], [4.249, 3.777, 5.876], [1.06, 11.242, 8.459], [8.032, 9.144, 9.935], [2.705, 3.226, 11.225], [6.659, 7.348, 2.374], [10.523, 10.928, 0.398], [9.933, 1.114, 2.619], [1.826, 8.624, 8.149], [3.223, 1.109, 9.638], [5.793, 9.439, 0.684]], "Ta": [[2.33, 6.817, 5.035], [10.073, 2.918, 6.809], [0.429, 10.9, 10.229], [3.752, 3.089, 9.6], [3.719, 4.182, 3.974], [10.432, 8.579, 5.093], [7.549, 0.598, 6.094]], "Te": [[4.785, 6.294, 7.601], [4.066, 1.913, 6.302], [4.543, 11.282, 9.121], [1.604, 10.085, 7.025], [2.189, 2.416, 1.407], [3.127, 10.105, 2.897], [0.07, 6.61, 2.273], [8.419, 1.971, 9.539]], "Ti": [[8.952, 9.467, 8.188], [1.891, 4.208, 6.733], [4.951, 7.744, 1.022], [8.637, 6.233, 7.931], [5.268, 0.986, 3.411]]}}, "structure_relaxed_by_dft": {"cubic_cell_side_angstrom": 11.441, "positions_angstrom": {"Nb": [[2.556, 8.027, 9.948], [10.557, 1.509, 0.886], [10.59, 6.45, 10.242], [9.057, 9.576, 11.3], [10.868, 0.746, 4.317], [9.345, 5.086, 4.701], [6.746, 5.361, 10.379], [4.909, 9.396, 5.816], [6.121, 11.23, 0.849], [7.314, 9.017, 3.112], [6.395, 5.379, 2.313]], "O": [[9.203, 2.246, 11.3], [6.008, 10.801, 6.351], [8.815, 0.273, 4.837], [6.479, 5.91, 8.381], [3.781, 9.706, 9.866], [5.368, 0.553, 10.72], [0.79, 1.07, 11.23], [7.79, 3.736, 9.495], [10.067, 2.345, 8.747], [2.252, 2.301, 6.627], [4.034, 11.34, 1.89], [0.363, 2.921, 1.402], [0.999, 1.217, 3.629], [7.845, 11.231, 0.223], [1.393, 9.553, 10.85], [10.266, 10.046, 9.52], [4.86, 2.305, 8.047], [5.968, 1.51, 1.871], [2.436, 6.082, 6.833], [9.641, 6.805, 5.382], [3.845, 2.12, 3.899], [8.202, 10.928, 7.588], [4.723, 5.928, 1.699], [2.679, 3.988, 2.363], [8.162, 2.113, 7.033], [0.141, 4.031, 7.078], [8.482, 6.193, 9.865], [4.16, 10.786, 4.379], [5.089, 8.126, 7.272], [5.543, 4.026, 3.289], [8.6, 9.028, 4.413], [10.101, 7.941, 11.384], [5.951, 6.851, 11.037], [6.516, 10.719, 2.928], [4.063, 6.029, 4.442], [3.145, 8.523, 5.305], [11.157, 10.344, 4.408], [3.417, 10.639, 7.142], [7.215, 4.747, 0.76], [10.681, 4.963, 11.116], [10.724, 5.281, 3.348], [0.664, 7.716, 5.384], [10.348, 9.294, 6.813], [3.842, 6.776, 9.17], [4.123, 8.58, 2.61], [5.197, 4.136, 10.153], [5.988, 8.583, 4.645], [6.285, 1.473, 4.867], [3.306, 7.75, 0.2], [8.937, 4.699, 6.691], [10.958, 1.336, 6.193], [7.813, 5.305, 3.756], [2.769, 4.081, 8.526], [10.382, 6.415, 8.308], [9.828, 3.195, 4.874], [1.063, 6.943, 10.184], [8.479, 9.149, 1.639], [10.747, 8.037, 3.058], [1.754, 6.723, 3.146], [8.194, 7.894, 7.5], [1.943, 4.623, 4.906], [4.253, 3.746, 5.877], [1.025, 11.222, 8.423], [7.997, 9.161, 9.883], [2.771, 3.167, 11.251], [6.657, 7.346, 2.348], [10.438, 11.029, 0.304], [9.947, 1.166, 2.575], [1.817, 8.621, 8.156], [3.188, 1.059, 9.537], [5.749, 9.403, 0.685]], "Ta": [[2.321, 6.798, 5.055], [10.068, 2.888, 6.815], [0.429, 10.923, 10.215], [3.776, 3.018, 9.602], [3.741, 4.19, 3.984], [10.43, 8.588, 5.045], [7.557, 0.6, 6.059]], "Te": [[4.756, 6.295, 7.608], [4.062, 1.89, 6.304], [4.534, 11.213, 9.119], [1.601, 10.066, 7.021], [2.195, 2.406, 1.448], [3.106, 10.084, 2.937], [0.117, 6.585, 2.252], [8.379, 2.019, 9.536]], "Ti": [[8.976, 9.453, 8.146], [1.896, 4.189, 6.766], [4.895, 7.705, 1.054], [8.631, 6.219, 7.928], [5.252, 0.987, 3.409]]}}, "run_times": ["melt and quench on the learned potential PET-MAD-S 1.6 (with VASP's single points, to correct its pressure), 6 runs (99 to 102 atoms): 4,351 to 4,945 s each on 4 vCPUs (Intel Xeon).", "r²SCAN+rVV10 relaxation in VASP, 6 runs (99 to 102 atoms): 612 to 1,989 s each on 16 vCPUs (AMD EPYC).", "r²SCAN response to a field in VASP, 4 runs (99 to 102 atoms): 2,238 to 4,232 s each on 16 vCPUs (AMD EPYC).", "r²SCAN+rVV10 force constants in VASP, 4 runs (99 to 102 atoms): 625 to 738 s each on 16 vCPUs (AMD EPYC, Intel Xeon).", "r²SCAN+rVV10 elastic constants in VASP, 6 runs (99 to 102 atoms): 1,153 to 1,522 s each on 16 vCPUs (AMD EPYC).", "HSE06 levels in VASP, 4 runs (99 to 102 atoms): 243 to 388 s each on 16 vCPUs (AMD EPYC).", "r²SCAN optical spectrum in VASP, 4 runs (99 to 102 atoms): 880 to 1,411 s each on 16 vCPUs (AMD EPYC)."]}